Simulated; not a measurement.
{"formula": "Mg2HgCdS4", "space_group": "I-42m", "property": "Seebeck coefficient against doping and temperature", "of": {"carriers": "holes"}, "method": {"name": "Boltzmann equation at a constant relaxation time, on r²SCAN's bands with spin–orbit coupling", "program": "The DFT code and BoltzTraP2 26.3.1"}, "notes": ["BoltzTraP2 interpolated the bands from 120 k-points that symmetry leaves distinct, and misses further points near the edges by about 1 meV.", "Each mass is that of one parabolic band with as many holes and the same conductivity or Seebeck coefficient.", "The values without an axis are for grains of all orientations side by side.", "While one sign of carrier conducts, the coefficient depends on how the relaxation time changes with energy, and not on its length. The second set of values has scattering in proportion to the density of states, which in doped crystals missed measurements by more, nearly always falling short, and sometimes had the wrong sign.", "Doping only moves the Fermi level in the static crystal's bands, which is crude at 10²¹ per cm³. Phonon drag and polarons are left out, and whether the crystal can be so doped or so heated isn't calculated.", "The remaining notes are on the crystal's structure and ground state.", "The gap in r²SCAN is typically 20 to 30% too narrow, by our tests."], "caution": "Some of these results are doubtful; see the notes after them.", "structure": {"cell": {"a": 5.799, "c": 11.475}, "sites": [["Mg", "4d", 0, 0.5, 0.25], ["Hg", "2a", 0, 0, 0], ["Cd", "2b", 0, 0, 0.5], ["S", "8i", 0.2479, 0.2479, 0.3673]], "relaxed_in": "r²SCAN", "starting_structure": "a calculated one from the Alexandria database"}, "values": {"net_doping_per_cm3": [1e+18, 1e+19, 1e+20, 1e+21], "seebeck_coefficient_microvolt_per_K": {"300 K": [592, 396, 210, 86], "600 K": [710, 512, 318, 151], "900 K": [772, 574, 377, 193]}, "seebeck_coefficient_with_scattering_by_density_of_states_microvolt_per_K": {"300 K": [513, 318, 141, 40], "600 K": [623, 426, 234, 82], "900 K": [689, 491, 296, 122]}, "seebeck_coefficient_by_axis_microvolt_per_K": {"a": {"300 K": [594, 397, 211, 84], "600 K": [710, 512, 318, 152], "900 K": [773, 575, 378, 194]}, "c": {"300 K": [587, 391, 208, 90], "600 K": [710, 512, 318, 150], "900 K": [769, 571, 374, 188]}}, "conductivity_over_relaxation_time_1e18_per_ohm_m_s": {"300 K": [0.024, 0.24, 2.4, 21], "600 K": [0.022, 0.22, 2.1, 20], "900 K": [0.019, 0.19, 1.9, 18]}, "conductivity_over_relaxation_time_by_axis_1e18_per_ohm_m_s": {"a": {"300 K": [0.026, 0.26, 2.6, 23], "600 K": [0.024, 0.24, 2.3, 22], "900 K": [0.021, 0.21, 2.1, 20]}, "c": {"300 K": [0.02, 0.2, 1.9, 17], "600 K": [0.017, 0.17, 1.7, 16], "900 K": [0.015, 0.15, 1.5, 14]}}, "fermi_level_below_the_valence_band_top_eV": {"300 K": [-0.11, -0.05, 0.02, 0.15], "600 K": [-0.28, -0.16, -0.04, 0.12], "900 K": [-0.49, -0.31, -0.13, 0.08]}, "conductivity_mass_in_electron_masses": {"300 K": [1.2, 1.2, 1.2, 1.4], "600 K": [1.3, 1.3, 1.3, 1.4], "900 K": [1.5, 1.5, 1.5, 1.6]}, "seebeck_mass_in_electron_masses": {"300 K": [2.2, 2.2, 2.3, 3.0], "600 K": [2.7, 2.7, 2.7, 3.1], "900 K": [2.9, 2.9, 2.9, 3.0]}, "highest_power_factor_over_relaxation_time_1e10_W_per_m_K2_s": {"300 K": 15, "600 K": 45, "900 K": 66}, "doping_at_that_power_factor_per_cm3": {"300 K": 1e+21, "600 K": 1e+21, "900 K": 1e+21}, "seebeck_coefficient_at_that_power_factor_microvolt_per_K": {"300 K": 86, "600 K": 151, "900 K": 193}, "with_a_coefficient_of_at_least_100_microvolt_per_K": {"highest_power_factor_over_relaxation_time_1e10_W_per_m_K2_s": {"300 K": 15}, "doping_at_that_power_factor_per_cm3": {"300 K": 7e+20}, "seebeck_coefficient_at_that_power_factor_microvolt_per_K": {"300 K": 101}}, "gap_of_these_bands_eV": 2.02}, "ground_state": {"method": "r²SCAN", "program": "dft", "energy_above_hull_meV_per_atom": 27, "magnetic_order": "none"}, "notes_on_the_results": {"notes": ["The bands have a gap of 2.02 eV, against a gap of 2.03 eV without spin–orbit coupling.", "Within 0.3 eV of their top, the valence bands have maxima at Γ (one valley, shared by 2 bands) and at Γ (one valley, 0.22 eV lower).", "The highest power factor is sought among the dopings of 10¹⁷ to 10²¹ per cm³ that give the coefficient the carriers' own sign, and leave the Fermi level within 0.5 eV of the gap. At 300, 600 and 900 K it is still rising at one of those limits. At 300 K its coefficient is under 100 μV/K in size, so the carriers' own conduction of heat would leave a poor thermoelectric."], "on_the_method": {"known_error": "In our only tests with gaps over 1 eV in r²SCAN, on three oxides and TiCoSb, whose gaps reach 2.2 eV, it fell short of all 14 measured coefficients, typically by a third."}}, "run_times": {"this_property": ["r²SCAN+SOC single point with band energies, 3 runs (8 atoms, 75 k-points): from 11 s (bands at 27 k-points) to 17 s (bands at 80 k-points) on 16 vCPUs (AMD EPYC), summing to 44 s.", "BoltzTraP2, band interpolation and Boltzmann transport (8 atoms, 14 bands, 120 irreducible k-points): 5 s on 4 vCPUs (AMD EPYC).", "BoltzTraP2, band interpolation and search for valleys (8 atoms, 14 bands, 120 irreducible k-points): 3 s on 4 vCPUs (AMD EPYC).", "Together these used 12 vCPU-minutes."]}}